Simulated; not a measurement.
{"formula": "CaNiSi2O6", "space_group": "C2/c", "property": "refractive index and optical absorption", "method": {"name": "r²SCAN+U by independent particles, moved to HSE06's gap, without excitons, local fields, phonons or spin–orbit coupling", "program": "dft", "known_error": "We have no test on magnets, and in our tests on 54 other crystals with direct gaps over 1.2 eV, it missed the refractive index measured below the gap by 3% on average."}, "notes": ["In a magnet one shift for all transitions is crude, and those within an ion's own shell, which colour many such crystals, are missing.", "The onsets share the error of HSE06's gap. In our tests on 44 magnetic insulators of 3d metals, HSE06 missed the measured gap, mostly an edge of absorption, by 0.7 eV on average, and was usually too wide.", "The remaining notes are on the crystal's structure and ground state.", "In our tests on oxides of divalent Mn or Ni, the gap in r²SCAN with a U was mostly too narrow, by up to 1.8 eV.", "r²SCAN+U can choose the wrong magnetic order, or give one to a crystal that really has none."], "structure": {"cell": {"a": 9.764, "b": 8.89, "c": 5.24, "beta": 105.92}, "sites": [["Ca", "4e", 0, 0.2024, 0.25], ["Ni", "4e", 0, 0.5908, 0.25], ["Si", "8f", 0.2128, 0.0931, 0.7719], ["O", "8f", 0.1161, 0.413, 0.143], ["O", "8f", 0.1396, 0.2511, 0.6799], ["O", "8f", 0.1486, 0.0187, 0.0067]], "relaxed_in": "r²SCAN+U (U = 2.4 eV on Ni)", "starting_structure": "a measured one from the Crystallography Open Database"}, "values": {"refractive_index_at_long_wavelengths": 1.72, "electronic_permittivity": 2.95, "refractive_index_at_589_nm": 1.73, "refractive_index_at_589_nm_by_polarisation": {"at 34° from c": 1.71, "along b": 1.73, "at 50° from a": 1.75}, "birefringence_at_long_wavelengths": 0.034, "birefringence_at_589_nm": 0.035, "abbe_number": 66, "onset_of_direct_absorption_at_1_per_μm_eV": 6.06, "onset_above_band_gap_eV": 0.08, "onset_of_direct_absorption_at_10_per_μm_eV": 6.41, "direct_absorption_at_589_nm_per_μm": 0, "efficiency_of_an_ideal_solar_cell_0.5_μm_thick_by_direct_absorption_percent": 0.0}, "measured": ["Measured: refractive index 1.7513 (clinopyroxene, at 589 nm, middle principal value).", "Measured: refractive index 1.7362 (clinopyroxene, at 589 nm, least principal value)."], "ground_state": {"method": "r²SCAN+U", "program": "dft", "energy_above_hull_meV_per_atom": 0, "magnetic_order": "antiferromagnetic"}, "notes_on_the_results": {"notes": ["Every transition is moved up by 1.27 eV, which makes the least direct gap 6.04 eV, as in HSE06. The band gap in HSE06 is 5.98 eV, and without phonons nothing is absorbed between the two.", "The transition across r²SCAN+U's least direct gap is weak: its Kane energy 2|p|²/m is 0.05 eV, as a mean over polarisations. That is summed over the 2 transitions within about 0.03 eV of the lowest. The first transition at that point whose mean Kane energy is 1 eV or more lies 2.42 eV higher.", "The polarisations' onsets lie close together: their spread, from where one reaches 1 per μm to where all do, is 0.05 eV.", "Up to 13 eV, the mean ε₂, smoothed, has peaks of 0.79 at 7.4 eV and 3.6 at 11.4 eV."]}, "run_times": {"this_property": ["HSE06 single point with band energies (40 atoms, 16 k-points, bands at 3 k-points, spin-polarised): 5.6 min on 16 vCPUs (AMD EPYC).", "r²SCAN+U single point with independent-particle optics, 2 runs (40 atoms, 84 k-points, spin-polarised): 34 s (1 k-point for the optics, 108 empty bands) and 20 min (143 empty bands) on 16 vCPUs (AMD EPYC).", "Together these used 6.9 vCPU-hours."]}}